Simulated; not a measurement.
{"formula": "YZnAsO", "space_group": "P4/nmm", "property": "refractive index and optical absorption", "method": {"name": "r²SCAN by independent particles, moved to HSE06's gap, without excitons, local fields, phonons or spin–orbit coupling", "program": "dft", "known_error": "In our tests on 54 crystals with direct gaps over 1.2 eV, it missed the refractive index measured below the gap by 3% on average, while Abbe numbers were about a quarter too high, and absorption near the edge was often only half the measured."}, "notes": ["The onsets share the error of HSE06's gap. In our tests on 150 semiconductors to which it gave 1 to 4 eV, HSE06 missed the measured gap by 0.3 eV on average, and was up to about 1 eV too narrow in ionic ones.", "The remaining notes are on the crystal's structure and ground state.", "The gap in r²SCAN is typically 20 to 30% too narrow, by our tests."], "caution": "Some of these results are doubtful; see the notes after them.", "structure": {"origin_choice": 2, "cell": {"a": 3.938, "c": 8.879}, "sites": [["Y", "2c", 0.25, 0.25, 0.3782], ["Zn", "2a", 0.75, 0.25, 0], ["As", "2c", 0.25, 0.25, 0.8197], ["O", "2b", 0.75, 0.25, 0.5]], "relaxed_in": "r²SCAN", "starting_structure": "a calculated one from the Materials Project"}, "values": {"refractive_index_at_long_wavelengths": 3.02, "electronic_permittivity": 9.12, "refractive_index_at_589_nm": 3.4, "refractive_index_at_589_nm_by_polarisation": {"across c": 3.51, "along c": 3.16}, "birefringence_at_long_wavelengths": 0.181, "birefringence_at_589_nm": 0.348, "abbe_number": null, "onset_of_direct_absorption_at_1_per_μm_eV": 2.5, "onset_above_band_gap_eV": 0.7, "onset_of_direct_absorption_at_10_per_μm_eV": 2.9, "direct_absorption_at_589_nm_per_μm": 0.072, "efficiency_of_an_ideal_solar_cell_0.5_μm_thick_by_direct_absorption_percent": 9.1}, "ground_state": {"method": "r²SCAN", "program": "dft", "energy_above_hull_meV_per_atom": 0, "magnetic_order": "none"}, "notes_on_the_results": {"notes": ["Every transition is moved up by 0.19 eV, which makes the least direct gap 1.81 eV, as in HSE06. That is also its band gap, to within 0.02 eV.", "The transition across r²SCAN's least direct gap, at Γ, is forbidden or nearly so: its Kane energy 2|p|²/m is under 0.01 eV. The first transition at that point whose mean Kane energy is 1 eV or more lies 0.65 eV higher.", "Direct absorption that is under 1 per μm, but can still matter in a thick piece, begins at the least direct gap of 1.81 eV.", "Some polarisation reaches 1 per μm at 2.48 eV, and at 3.00 eV all of them do, a spread of 0.52 eV. By axis, it is first reached at 2.48 eV across c and 3.00 eV along c.", "Up to 9 eV, the mean ε₂, smoothed, has peaks of 9.4 at 3.1 eV and 24 at 4.4 eV.", "Light of 589 nm lies above the direct gap, so the index there is the real part of a complex one, which we haven't tested and which can change fast with the wavelength. The mean index rises by 0.4551 from 656 to 486 nm, for an Abbe number of 5.3, which doesn't count, since the crystal absorbs at or near those wavelengths.", "Sunlight (AM1.5G) offers 19.8 mA/cm² above the band gap of 1.80 eV, of which a film 500 nm thick on a mirror, with no reflection at its front, absorbs 6.8. With only the radiative loss of a perfect absorber with that gap, a film's efficiency would be 9.1%.", "Spin–orbit coupling, which is left out, narrows the band gap by 0.08 eV, and may move the onsets by as much."]}, "run_times": {"this_property": ["HSE06 single point with band energies (8 atoms, 64 k-points, bands at 1 k-point): 13 s on 16 vCPUs (AMD EPYC).", "r²SCAN single point with independent-particle optics, 2 runs (8 atoms, 128 k-points): 5 s (1 k-point for the optics, 23 empty bands) and 60 s (39 empty bands) on 4 vCPUs (AMD EPYC).", "Together these used 7.8 vCPU-minutes."]}}